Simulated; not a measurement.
{"fragment": "AlCl2I", "formula": "AlCl2I", "face": "CoAl(110)", "about": "Part of a network of reactions for the thermal atomic layer deposition of CoAl on itself. The slab was cut from the crystal at rev-vdW-DF2's lattice (a = 2.839 Å), and is 6.2 Å thick, with its lowest 50% of atoms held and Al and Co outermost. It's the face that NiAl and RhAl have lowest in rev-vdW-DF2, and its surface energy is 5% above that of CoAl's own lowest, (210), at the middle of the film's range of chemical potentials. In rev-vdW-DF2's tests of this slab with Cl, CO and an adatom, a finer k-mesh than the energies' moved an energy of adsorption by up to 0.02 eV (0.8%), a wider cell (where the site was the same) by 0.006 eV (0.3%), and more held layers by 0.04 eV (1.9%), where the percentages are of those energies' mean size. The clean slab has no moment in rev-vdW-DF2, but r²SCAN+rVV10 has a magnetic state that is 41 meV an atom lower, which isn't used.", "method": "Plane-wave PAW DFT. rev-vdW-DF2 made the structures and vibrations, from starts that learned potentials proposed, and r²SCAN+rVV10, optB88-vdW and RPBE are single points on those structures. optB88-vdW is close kin to rev-vdW-DF2, so their agreement shows little, and RPBE has no dispersion, so it binds large fragments too weakly. A star marks what is adsorbed. Each fragment is alone in its cell on a clean face, where a film that grows is crowded and rough. Energies are electronic, with no zero-point energy unless they say so. The slab is Al32Co32, with its lowest 32 atoms held, in a cell of 0.91 nm² by 22.5 Å, with a dipole correction. Its k-mesh is 2×2 shifted for structures and 3×3 shifted for energies, which are extrapolated from a Gaussian smearing of 0.2 eV. Each energy had a search for lower electronic states. rev-vdW-DF2's also tested for a magnet, and the other methods have spin only where it found one. Free molecules and solids were relaxed in rev-vdW-DF2 too, in cells and meshes of their own, and each method has one cutoff for them and the slab. Atoms count as bonded within 1.22 times the sum of their covalent radii plus 0.1 Å, and hollows of different stacking aren't told apart. Wavenumbers are with the slab held still, so by the reduced mass the stretch of a bond to one of its atoms is too low, by up to about half where that atom is much the lighter.", "search": "The learned potential PET-MAD relaxed 56 starts, which were made by docking it at random sites. It then tried 32 changes to the lowest. Another learned potential relaxed 96 more starts. DFT relaxed 6 of the proposed structures.", "known_errors": ["Against 9 binding energies of H, O and small molecules on Ru, Rh and Ir, derived from measurements, the mean absolute error was 0.33 eV (29% of the mean size) in rev-vdW-DF2, 0.49 (43%) in r²SCAN+rVV10, 0.33 (29%) in optB88-vdW and 0.29 (25%) in RPBE. In rev-vdW-DF2, all of them were too strong. RPBE's error is mostly that of NH₃ and two alkanes, which it binds too weakly or not at all. In rev-vdW-DF2, 7 differences between them of over 0.2 eV (0.61 on average) were 25% off, and 100% had the right sign. So rev-vdW-DF2 missed our pass mark (0.2 eV and 25%, with differences under 50% off and 85% right in sign). Trends between faces are barely tested. No measured case had a halogen, a precursor or a large ligand, or was on Mo or a compound.", "In all 26 whole reactions that were checked against tabulated enthalpies (of metal halides, carbonyls and RuO₄), all four methods put the way from the gaseous precursor to the film too far uphill, by a mean 1.6 to 1.9 eV a molecule (47% to 57% of the mean size). Their spread doesn't show this error, and how it's shared among the steps is unknown.", "A random 75 early fragments were searched again, about three times as hard and from another seed. In rev-vdW-DF2 that found a state over 0.1 eV lower (3% of a mean formation energy) in 6 of them, by at most 0.8 eV. The larger ones among them had had about 50 to 65 starts on PET-MAD, where later ones have 112."], "first_starts_that_became_something_else_on_PET-MAD": {"AlCl2* + I*": 30, "AlClI* + Cl*": 16, "AlCl* + Cl* + I*": 6, "AlI* + 2 Cl*": 1}, "adsorption_energy_eV": {"reaction": "AlCl2I(g) → AlCl2I*", "rev-vdW-DF2": -2.45, "r²SCAN+rVV10": -2.58, "optB88-vdW": -2.44, "RPBE": -1.37, "range": "1.21 eV, 55% of their mean size (0.14 eV without RPBE)", "signs": "agree"}, "formation_energy_eV": {"reaction": "Al(solid) + 2 HCl(g) + HI(g) → AlCl2I* + 1.5 H2(g)", "rev-vdW-DF2": -5.35, "r²SCAN+rVV10": -5.6, "optB88-vdW": -5.6, "RPBE": -4.18, "range": "1.42 eV, 27% of their mean size (0.25 eV without RPBE)", "signs": "agree"}, "desorption": {"about": "Whole, by detailed balance with an ideal gas, assuming that every collision sticks with no barrier, on 15 sites a nm². It may react sooner. The adsorbate's atoms vibrate harmonically on a rigid slab, with imaginary modes and those under 50 cm⁻¹ raised to that, which understates the entropy of what is loosely bound.", "°C": [200, 300, 400], "rev-vdW-DF2_zero_point_change_on_adsorbing_eV": 0.01, "free_energy_of_adsorption_at_10_Pa_eV": {"rev-vdW-DF2": [-1.15, -0.89, -0.64], "r²SCAN+rVV10": [-1.29, -1.03, -0.77], "optB88-vdW": [-1.14, -0.88, -0.63], "RPBE": [-0.07, 0.18, 0.44]}, "log10_rate_constant_per_s": {"rev-vdW-DF2": [-8.5, -4.2, -1.1], "r²SCAN+rVV10": [-10.0, -5.4, -2.1], "optB88-vdW": [-8.4, -4.1, -1.0], "RPBE": [2.9, 5.3, 6.9], "range": [12.9, 10.7, 9.0], "range_without_RPBE": [1.6, 1.3, 1.1]}}, "in_rev-vdW-DF2": {"bonded": "Al to 2 Al and 1 Co; Cl to 1 Al; I to 1 Co", "bonds_to_the_slab_Å": {"Al1–Co(s)": [2.31], "Al1–Al(s)": [2.98, 3.06], "Cl2–Al(s)": [2.75], "I4–Co(s)": [2.62]}, "own_bonds_Å": {"Al1–Cl2": 2.21, "Al1–Cl3": 2.15, "Al1–I4": 2.84}, "bader_charge_e": -0.02, "bader_charges_e": {"Al1": 2.07, "Cl2": -0.82, "Cl3": -0.81, "I4": -0.45}, "work_function_eV": {"clean": 5.0, "with_it": 5.51}, "d_band_centre_of_the_bonded_atoms_when_clean_eV": -0.72, "largest_move_of_a_slab_atom_Å": 0.14, "wavenumbers_cm-1": "22 30 33 59 81 93 109 112 159 224 404 479", "structure_Å": "Al1 0.00 0.00 2.05; Cl2 -2.00 0.47 2.87; Cl3 0.96 -1.49 3.27; I4 1.54 2.34 2.50; Al(s) -2.26 0.32 0.13; Al(s) 1.07 -2.04 0.03; Co(s) 0.18 0.22 -0.24; Co(s) 1.85 2.58 -0.09"}, "doubts": ["Some of these results are doubtful; see the notes after them."], "notes_on_the_results": {"doubts": ["It has a pose 0.55 eV lower in rev-vdW-DF2 that counts as broken, though its Al–I distance is only 3.54 Å, so its energy depends on where a bond is taken to end.", "In DFT 4 of its 6 starts didn't stay whole, and the lowest of those became AlClI* + Cl*, so this minimum may be a high and short-lived one, whose energy is no guide to how strongly the face binds it."]}, "run_times": ["a search for a fragment's poses with the learned potential PET-MAD (68 atoms): 164 s on 16 vCPUs (AMD EPYC).", "relaxations with a learned potential, and not DFT (68 atoms): 10 s on one shared H100.", "rev-vdW-DF2 relaxation of a slab, 7 runs (64 to 68 atoms): 17 to 320 s each on 16 vCPUs (AMD EPYC, Intel Xeon).", "rev-vdW-DF2 single point on a slab, with a search for lower electronic states, 3 runs (64 to 68 atoms): 11 to 447 s each on 16 vCPUs (AMD EPYC, Intel Xeon).", "r²SCAN+rVV10 single point on a slab, with a search for lower electronic states, 2 runs (64 to 68 atoms): 62 to 90 s each on 16 vCPUs (AMD EPYC).", "optB88-vdW single point on a slab, with a search for lower electronic states, 2 runs (64 to 68 atoms): 23 to 129 s each on 16 vCPUs (AMD EPYC, Intel Xeon).", "RPBE single point on a slab, with a search for lower electronic states, 2 runs (64 to 68 atoms): 15 to 19 s each on 16 vCPUs (AMD EPYC).", "rev-vdW-DF2 force constants of an adsorbate by finite differences in the DFT code (68 atoms): 207 s on 16 vCPUs (AMD EPYC)."]}